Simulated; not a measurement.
{"formula": "BaV(BF4)F6", "space_group": "Pnma", "property": "spin–orbit splittings at the band edges", "method": {"name": "r²SCAN with spin–orbit coupling", "program": "dft", "known_error": "In our tests on 11 semiconductors with no atom heavier than tellurium, r²SCAN's split-off energies were typically 5% under the measured ones (in Carrier and Wei, arXiv:cond-mat/0403409), while its gaps are usually too narrow, and its spin splittings have had only one test against measurement (Sakano et al., arXiv:1205.3005)."}, "notes": ["The bands, and so the gap, were made self-consistent with spin–orbit coupling, with no atom moved.", "The crystal has an inversion, which with time reversal keeps every level twofold, so no band's spins are split.", "The remaining notes are on the crystal's structure and ground state.", "The gap of a halide in r²SCAN is typically 25 to 35% too narrow, by our tests."], "values": {"r²SCAN_gap_without_the_coupling_eV": 3.3, "r²SCAN_gap_with_the_coupling_eV": 3.29, "valence_top_at": "Γ", "conduction_bottom_at": "Γ", "valence_spin_splitting_meV": 0, "valence_spin_splitting_coefficient_α_eV_Å": 0, "conduction_spin_splitting_meV": 0, "conduction_spin_splitting_coefficient_α_eV_Å": 0}, "structure": {"cell": {"a": 10.5, "b": 6.451, "c": 11.909}, "sites": [["Ba", "4c", 0.2372, 0.25, 0.1057], ["V", "4c", 0.4848, 0.25, 0.7953], ["B", "4c", 0.3575, 0.25, 0.4266], ["F", "4c", 0.0839, 0.25, 0.822], ["F", "4c", 0.3241, 0.25, 0.3128], ["F", "4c", 0.3871, 0.25, 0.9193], ["F", "4c", 0.4903, 0.25, 0.4361], ["F", "8d", 0.0804, 0.0528, 0.6408], ["F", "8d", 0.1145, 0.5549, 0.2348], ["F", "8d", 0.1924, 0.5737, 0.9785]], "relaxed_in": "r²SCAN", "starting_structure": "a guess, made by putting other elements into another crystal's structure, and relaxing or resizing it with learned potentials"}, "ground_state": {"method": "r²SCAN", "program": "dft", "energy_above_hull_meV_per_atom": 0, "magnetic_order": "none"}, "notes_on_the_results": {"notes": ["Without the coupling, neither edge is a threefold level that lies clear of the other bands, so no split-off energy is given."]}, "run_times": {"this_property": ["r²SCAN+SOC single point with band energies (52 atoms, 12 k-points, with a search for the band edges over many further k-points): 58 s on 16 vCPUs (AMD EPYC)."]}}